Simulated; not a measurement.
{"formula": "Ba2Pd(AsO4)2", "space_group": "C2/m", "property": "band gap under pressure", "method": {"name": "r²SCAN, from cells of slightly less and more volume with the shape and atoms relaxed, at 0 K", "program": "dft", "known_error": "In our tests of r²SCAN on nine mostly stiff crystals without moments, the gap's dE/d ln V was on average 1.0 eV from the measured one and its dE/dP 7 meV per GPa, though a soft crystal's error per GPa can be many times that."}, "notes": ["The remaining notes are on the crystal's structure and ground state.", "In our tests on compounds of Rh, Ir, Pd, Pt or Au with oxygen or a halogen, the gap in r²SCAN was typically 30 to 50% narrower than HSE06's, which may itself be too wide."], "structure": {"cell": {"a": 12.477, "b": 5.365, "c": 7.104, "beta": 106.21}, "sites": [["Ba", "4i", 0.3284, 0, 0.2849], ["Pd", "2a", 0, 0, 0], ["As", "4i", 0.3644, 0, 0.7946], ["O", "4i", 0.2336, 0, 0.6441], ["O", "4i", 0.4567, 0, 0.6657], ["O", "8j", 0.1268, 0.2488, 0.0512]], "relaxed_in": "r²SCAN", "starting_structure": "a calculated one, made by putting other elements into a structure from the Materials Project or the Crystallography Open Database and relaxing it with the learned potential PET-OMat"}, "values": {"gap_slope_with_pressure_meV_per_GPa": 19.7, "gap_slope_with_log_volume_eV": -1.1, "least_direct_gap_slope_with_log_volume_eV": -1.1, "hydrostatic_bulk_modulus_GPa": 55.9}, "ground_state": {"method": "r²SCAN", "program": "dft", "energy_above_hull_meV_per_atom": 13, "band_gap_eV": 2.0, "magnetic_order": "none"}, "notes_on_the_results": {"notes": ["With 2% less and more volume (steps of 0.02 in ln V), and the shape and atoms relaxed, the pressure changes by +1.18 and −1.06 GPa, which is a bulk modulus of 55.9 GPa. Each 1% of volume changes a by 0.31%, b by 0.20% and c by 0.47%, and the angles too.", "The r²SCAN gap changes by +22 meV when squeezed and by −22 meV when stretched, so dE/d ln V is −1.10 eV and dE/dP is 19.7 meV per GPa.", "The gap stays direct, so the least direct gap has nearly the same slope."]}, "run_times": {"this_property": ["r²SCAN relaxation in a fixed cell, 7 runs (13 atoms, 192 k-points): from 13 s (5 steps) to 29 s (6 steps) on 16 vCPUs (AMD EPYC), summing to 2.5 min.", "r²SCAN single point with band energies, 3 runs (13 atoms, 48 k-points): from 20 s (bands at 47 k-points) to 22 s (bands at 53 k-points) on 4 vCPUs (AMD EPYC), summing to 63 s.", "Together these used 45 vCPU-minutes."]}}